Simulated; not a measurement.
{"formula": "HfTi3O8", "space_group": "P-1", "property": "surface energy and band edges", "of": {"face": "(0 1 0)", "termination": "O, with O at 0.12 Å, O at 0.50 Å, O at 0.63 Å and Hf at 0.89 Å beneath it as cut"}, "method": {"name": "r²SCAN on a slab, with HSE06 for the band edges that are marked so", "program": "dft", "known_error": "In our tests on ten faces, ionisation energies were on average 0.4 eV off in HSE06 and 0.8 in r²SCAN, and up to 1.1 and 1.7 too low (MgO), and seven faces' affinities 0.3 and 0.4 eV off on average, and up to 0.9 and 1.2; the surface energy is untested."}, "notes": ["The cut breaks 16.6 Ti–O (2.09 to 2.35 Å) and 8.3 Hf–O (2.15 to 2.21 Å) bonds per nm², for the two new faces together.", "The slab is bare and stoichiometric. A learned potential (PET-OMat) chose its cut and starting positions, from which r²SCAN relaxed it, with its middle held. A reconstruction may have been missed.", "The values leave out spin–orbit coupling.", "The remaining notes are on the crystal's structure and ground state.", "The gap in r²SCAN is typically 20 to 30% too narrow, by our tests."], "caution": "Some of these results are doubtful; see the notes after them.", "values": {"surface_energy_J_per_m2": 1.01, "ionisation_energy_eV": 7.65, "electron_affinity_eV": 4.77, "ionisation_energy_hse06_eV": 8.38, "electron_affinity_hse06_eV": 4.32, "gap_at_face_eV": 2.87, "tensile_surface_stress_averaged_over_directions_N_per_m": 1.8, "outer_atoms_move_out_from_slab_middle_A": {"O": -0.07}}, "structure": {"cell": {"a": 4.891, "b": 5.16, "c": 9.853, "alpha": 91.16, "beta": 90.99, "gamma": 99.23}, "sites": [["Hf", "2i", 0.2148, 0.2923, 0.228], ["Ti", "2i", 0.2172, 0.2761, 0.7245], ["Ti", "2i", 0.2349, 0.7904, 0.5234], ["Ti", "2i", 0.2372, 0.7901, 0.0265], ["O", "2i", 0.0377, 0.0412, 0.3764], ["O", "2i", 0.0461, 0.0427, 0.8702], ["O", "2i", 0.0598, 0.5562, 0.3781], ["O", "2i", 0.0687, 0.5327, 0.881], ["O", "2i", 0.4231, 0.6312, 0.6524], ["O", "2i", 0.4411, 0.1368, 0.5934], ["O", "2i", 0.4409, 0.6567, 0.1605], ["O", "2i", 0.4441, 0.1448, 0.0863]], "relaxed_in": "r²SCAN", "starting_structure": "an ordered model of a disordered alloy, made by putting other elements into a structure from the Materials Project or the Crystallography Open Database and relaxing it with the learned potential PET-OMat", "slab": {"atoms": 96, "thickness_A": 20.4, "surface_cell": {"a": 4.89, "b": 9.85, "gamma": 89.0}}}, "ground_state": {"method": "r²SCAN", "program": "dft", "energy_above_hull_meV_per_atom": 50, "magnetic_order": "none"}, "notes_on_the_results": {"notes": ["The surface stress isn't converged with thickness: a thinner slab gives 1.5 N/m."]}, "run_times": {"this_property": ["The learned potential PET-OMat, first guess at the structure, which DFT may not use (24 atoms): 11 s on 4 vCPUs (AMD EPYC).", "The learned potential PET-OMat, screening and relaxations of candidate slabs, 4 runs: from 2.2 min (at most 128 atoms, 1 face) to 14 min (at most 128 atoms, 18 faces) on 16 vCPUs (AMD EPYC), summing to 25 min.", "r²SCAN relaxation in a fixed cell, 6 runs (8 k-points, cell with vacuum): from 45 s (72 atoms, 7 steps) to 3.2 min (144 atoms, 10 steps) on 16 vCPUs (AMD EPYC), summing to 11 min.", "r²SCAN single point, 12 runs: from 7 s (24 atoms, 75 k-points) to 74 s (144 atoms, 8 k-points, cell with vacuum) on 16 vCPUs (AMD EPYC), summing to 5.7 min.", "r²SCAN single point with band energies, 3 runs (bands at 22 k-points, cell with vacuum): from 99 s (120 atoms, 10 k-points) to 2.3 min (144 atoms, 8 k-points) on 16 vCPUs (AMD EPYC), summing to 5.9 min.", "r²SCAN single point with band energies, 2 runs (24 atoms, bands at 1 k-point): 9 s (32 k-points) and 12 s (50 k-points) on 4 vCPUs (AMD EPYC).", "HSE06 single point with band energies (24 atoms, 50 k-points, bands at 5 k-points): 52 s on 16 vCPUs (AMD EPYC).", "HSE06 single point, 2 runs (72 atoms, 6 k-points, cell with vacuum): 2.0 to 2.7 h each on 16 vCPUs (AMD EPYC).", "HSE06 single point (96 atoms, 3 k-points, cell with vacuum): 15 min on 32 vCPUs (AMD EPYC).", "Together these used 97 vCPU-hours.", "These runs were for 3 cuts of its faces together."]}}